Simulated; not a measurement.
{"formula": "NaBe2(BO3)F2", "space_group": "C2", "property": "infrared spectrum", "method": {"name": "r²SCAN, from the harmonic vibrations at Γ and the Born charges", "program": "dft", "known_error": "In our tests of r²SCAN on 200 measured infrared and Raman lines of 41 crystals, half of the frequencies were within 1.6% and nine in ten within 7%, soft ones worst, but no intensity was compared with a measurement."}, "notes": ["By symmetry, the optical modes are 51A + 54B, seen in both Raman and infrared spectra.", "Only a few kinds of bond are examined in naming a mode's motion, so it may also stretch others.", "The lines are at their harmonic, transverse frequencies, and a negative one is imaginary. Stability away from Γ wasn't calculated. Intensities are areas, averaged over directions and for a mole of the formula as it's written. A relative one has the largest as 100. Brackets give the direction of the field that is absorbed. Only the main shares of the kinetic energy are given.", "The remaining notes are on the crystal's structure and ground state.", "The gap in r²SCAN is typically 20 to 30% too narrow, by our tests."], "caution": "Some of these results are doubtful; see the notes after them.", "values": {"infrared_active_lines": 105, "strongest_line_cm-1": null, "as_calculated_for_the_unstable_structure": {"strongest_line_cm-1": 1308, "its_intensity_km_per_mol": 985, "total_intensity_km_per_mol": 5504, "highest_polar_longitudinal_frequency_cm-1": 1426, "lines": [{"frequency_cm-1": -41, "symmetry": "B (⊥ b)", "relative_intensity": 0, "raman_active": true, "kinetic_energy": "Na 55%, F 31%"}, {"frequency_cm-1": 49, "symmetry": "B (⊥ b)", "relative_intensity": 3, "raman_active": true, "kinetic_energy": "Na 77%"}, {"frequency_cm-1": 68, "symmetry": "B (⊥ b)", "relative_intensity": 1, "raman_active": true, "kinetic_energy": "F 43%, Na 29%, O 24%"}, {"frequency_cm-1": 71, "symmetry": "A (∥ b)", "relative_intensity": 0, "raman_active": true, "kinetic_energy": "F 47%, O 35%"}, {"frequency_cm-1": 84, "symmetry": "B (⊥ b)", "relative_intensity": 0, "raman_active": true, "kinetic_energy": "Na 51%, F 29%, O 16%"}, {"frequency_cm-1": 85, "symmetry": "A (∥ b)", "relative_intensity": 0, "raman_active": true, "kinetic_energy": "F 47%, O 26%, Na 18%"}, {"frequency_cm-1": 92, "symmetry": "A (∥ b)", "relative_intensity": 0, "raman_active": true, "kinetic_energy": "F 50%, Na 23%, O 20%"}, {"frequency_cm-1": 102, "symmetry": "A (∥ b)", "relative_intensity": 0, "raman_active": true, "kinetic_energy": "F 48%, O 34%"}, {"frequency_cm-1": 106, "symmetry": "B (⊥ b)", "relative_intensity": 0, "raman_active": true, "kinetic_energy": "Na 41%, F 35%, O 20%"}, {"frequency_cm-1": 111, "symmetry": "B (⊥ b)", "relative_intensity": 0, "raman_active": true, "kinetic_energy": "Na 60%, F 26%"}, {"frequency_cm-1": 115, "symmetry": "B (⊥ b)", "relative_intensity": 1, "raman_active": true, "kinetic_energy": "F 69%, O 20%"}, {"frequency_cm-1": 124, "symmetry": "A (∥ b)", "relative_intensity": 0, "raman_active": true, "kinetic_energy": "F 41%, Na 27%, O 26%"}, {"frequency_cm-1": 133, "symmetry": "A (∥ b)", "relative_intensity": 0, "raman_active": true, "kinetic_energy": "F 46%, O 37%"}, {"frequency_cm-1": 141, "symmetry": "B (⊥ b)", "relative_intensity": 0, "raman_active": true, "kinetic_energy": "Na 74%, F 17%"}, {"frequency_cm-1": 152, "symmetry": "A (∥ b)", "relative_intensity": 0, "raman_active": true, "kinetic_energy": "Na 47%, F 32%, O 16%"}, {"frequency_cm-1": 164, "symmetry": "B (⊥ b)", "relative_intensity": 2, "raman_active": true, "kinetic_energy": "Na 49%, F 32%, O 16%"}, {"frequency_cm-1": 176, "symmetry": "B (⊥ b)", "relative_intensity": 3, "raman_active": true, "kinetic_energy": "Na 49%, F 28%, O 18%"}, {"frequency_cm-1": 176, "symmetry": "A (∥ b)", "relative_intensity": 0, "raman_active": true, "kinetic_energy": "F 45%, Na 38%"}, {"frequency_cm-1": 186, "symmetry": "B (⊥ b)", "relative_intensity": 0, "raman_active": true, "kinetic_energy": "Na 54%, F 40%"}, {"frequency_cm-1": 188, "symmetry": "A (∥ b)", "relative_intensity": 2, "raman_active": true, "kinetic_energy": "F 44%, Na 40%"}, {"frequency_cm-1": 192, "symmetry": "B (⊥ b)", "relative_intensity": 0, "raman_active": true, "kinetic_energy": "Na 44%, F 40%"}, {"frequency_cm-1": 213, "symmetry": "B (⊥ b)", "relative_intensity": 0, "raman_active": true, "kinetic_energy": "Na 47%, F 30%, O 19%"}, {"frequency_cm-1": 218, "symmetry": "A (∥ b)", "relative_intensity": 0, "raman_active": true, "kinetic_energy": "Na 37%, O 30%, F 26%"}, {"frequency_cm-1": 224, "symmetry": "B (⊥ b)", "relative_intensity": 0, "raman_active": true, "kinetic_energy": "F 58%, Na 31%"}, {"frequency_cm-1": 234, "symmetry": "A (∥ b)", "relative_intensity": 1, "raman_active": true, "kinetic_energy": "F 42%, Na 39%"}, {"frequency_cm-1": 238, "symmetry": "A (∥ b)", "relative_intensity": 0, "raman_active": true, "kinetic_energy": "O 43%, F 35%"}, {"frequency_cm-1": 239, "symmetry": "B (⊥ b)", "relative_intensity": 3, "raman_active": true, "kinetic_energy": "F 51%, Na 32%"}, {"frequency_cm-1": 246, "symmetry": "A (∥ b)", "relative_intensity": 0, "raman_active": true, "kinetic_energy": "F 39%, O 30%, Na 22%"}, {"frequency_cm-1": 249, "symmetry": "B (⊥ b)", "relative_intensity": 0, "raman_active": true, "kinetic_energy": "F 60%, Na 23%"}, {"frequency_cm-1": 249, "symmetry": "A (∥ b)", "relative_intensity": 0, "raman_active": true, "kinetic_energy": "F 66%"}, {"frequency_cm-1": 259, "symmetry": "A (∥ b)", "relative_intensity": 2, "raman_active": true, "kinetic_energy": "F 51%, Na 22%, O 20%"}, {"frequency_cm-1": 265, "symmetry": "B (⊥ b)", "relative_intensity": 0, "raman_active": true, "kinetic_energy": "F 48%, O 33%"}, {"frequency_cm-1": 271, "symmetry": "A (∥ b)", "relative_intensity": 0, "raman_active": true, "kinetic_energy": "F 54%, O 30%"}, {"frequency_cm-1": 281, "symmetry": "B (⊥ b)", "relative_intensity": 0, "raman_active": true, "kinetic_energy": "F 55%, O 29%"}, {"frequency_cm-1": 289, "symmetry": "A (∥ b)", "relative_intensity": 0, "raman_active": true, "kinetic_energy": "F 51%, O 27%"}, {"frequency_cm-1": 294, "symmetry": "B (⊥ b)", "relative_intensity": 0, "raman_active": true, "kinetic_energy": "F 60%, O 21%"}, {"frequency_cm-1": 305, "symmetry": "B (⊥ b)", "relative_intensity": 0, "raman_active": true, "kinetic_energy": "F 45%, O 40%"}, {"frequency_cm-1": 331, "symmetry": "A (∥ b)", "relative_intensity": 0, "raman_active": true, "kinetic_energy": "O 53%, F 22%"}, {"frequency_cm-1": 343, "symmetry": "B (⊥ b)", "relative_intensity": 2, "raman_active": true, "kinetic_energy": "O 69%, F 21%"}, {"frequency_cm-1": 346, "symmetry": "A (∥ b)", "relative_intensity": 0, "raman_active": true, "kinetic_energy": "O 52%, F 22%, B 15%"}, {"frequency_cm-1": 347, "symmetry": "A (∥ b)", "relative_intensity": 0, "raman_active": true, "kinetic_energy": "O 46%, F 29%"}, {"frequency_cm-1": 360, "symmetry": "A (∥ b)", "relative_intensity": 0, "raman_active": true, "kinetic_energy": "F 61%, Be 18%, O 16%"}, {"frequency_cm-1": 368, "symmetry": "B (⊥ b)", "relative_intensity": 0, "raman_active": true, "kinetic_energy": "O 50%, F 35%"}, {"frequency_cm-1": 374, "symmetry": "B (⊥ b)", "relative_intensity": 0, "raman_active": true, "kinetic_energy": "O 55%, F 27%"}, {"frequency_cm-1": 376, "symmetry": "A (∥ b)", "relative_intensity": 4, "raman_active": true, "kinetic_energy": "O 64%, F 24%"}, {"frequency_cm-1": 383, "symmetry": "B (⊥ b)", "relative_intensity": 2, "raman_active": true, "kinetic_energy": "O 55%, F 31%"}, {"frequency_cm-1": 403, "symmetry": "A (∥ b)", "relative_intensity": 0, "raman_active": true, "kinetic_energy": "O 59%, Be 19%, F 18%"}, {"frequency_cm-1": 407, "symmetry": "B (⊥ b)", "relative_intensity": 0, "raman_active": true, "kinetic_energy": "O 52%, Be 18%, F 16%"}, {"frequency_cm-1": 409, "symmetry": "A (∥ b)", "relative_intensity": 0, "raman_active": true, "kinetic_energy": "O 51%, Be 23%, F 21%"}, {"frequency_cm-1": 414, "symmetry": "B (⊥ b)", "relative_intensity": 1, "raman_active": true, "kinetic_energy": "F 41%, O 37%"}, {"frequency_cm-1": 449, "symmetry": "A (∥ b)", "relative_intensity": 0, "raman_active": true, "kinetic_energy": "O 46%, F 36%"}, {"frequency_cm-1": 452, "symmetry": "B (⊥ b)", "relative_intensity": 0, "raman_active": true, "kinetic_energy": "O 56%, B 16%"}, {"frequency_cm-1": 455, "symmetry": "B (⊥ b)", "relative_intensity": 0, "raman_active": true, "kinetic_energy": "O 55%, B 17%, F 17%"}, {"frequency_cm-1": 462, "symmetry": "A (∥ b)", "relative_intensity": 0, "raman_active": true, "kinetic_energy": "O 42%, F 37%"}, {"frequency_cm-1": 465, "symmetry": "A (∥ b)", "relative_intensity": 0, "raman_active": true, "kinetic_energy": "O 48%, F 35%"}, {"frequency_cm-1": 490, "symmetry": "B (⊥ b)", "relative_intensity": 0, "raman_active": true, "kinetic_energy": "O 46%, Be 29%, B 16%"}, {"frequency_cm-1": 530, "symmetry": "B (⊥ b)", "relative_intensity": 0, "raman_active": true, "kinetic_energy": "O 50%, Be 30%"}, {"frequency_cm-1": 558, "symmetry": "B (⊥ b)", "relative_intensity": 0, "raman_active": true, "kinetic_energy": "Be 48%, O 40%"}, {"frequency_cm-1": 564, "symmetry": "B (⊥ b)", "relative_intensity": 0, "raman_active": true, "kinetic_energy": "O 52%, Be 33%"}, {"frequency_cm-1": 601, "symmetry": "B (⊥ b)", "relative_intensity": 0, "raman_active": true, "kinetic_energy": "O 61%, B 18%"}, {"frequency_cm-1": 644, "symmetry": "A (∥ b)", "relative_intensity": 0, "raman_active": true, "kinetic_energy": "O 47%, Be 41%"}, {"frequency_cm-1": 649, "symmetry": "B (⊥ b)", "relative_intensity": 3, "raman_active": true, "kinetic_energy": "Be 69%, O 22%"}, {"frequency_cm-1": 655, "symmetry": "A (∥ b)", "relative_intensity": 3, "raman_active": true, "kinetic_energy": "Be 63%, O 26%"}, {"frequency_cm-1": 662, "symmetry": "A (∥ b)", "relative_intensity": 2, "raman_active": true, "kinetic_energy": "O 52%, Be 34%"}, {"frequency_cm-1": 669, "symmetry": "A (∥ b)", "relative_intensity": 0, "raman_active": true, "kinetic_energy": "Be 49%, O 41%"}, {"frequency_cm-1": 673, "symmetry": "A (∥ b)", "relative_intensity": 0, "raman_active": true, "kinetic_energy": "Be 48%, O 33%, B 17%"}, {"frequency_cm-1": 686, "symmetry": "A (∥ b)", "relative_intensity": 9, "raman_active": true, "kinetic_energy": "Be 46%, B 29%, O 22%"}, {"frequency_cm-1": 691, "symmetry": "B (⊥ b)", "relative_intensity": 0, "raman_active": true, "kinetic_energy": "Be 43%, B 34%, O 21%"}, {"frequency_cm-1": 718, "symmetry": "A (∥ b)", "relative_intensity": 22, "raman_active": true, "kinetic_energy": "Be 42%, B 32%, O 24%"}, {"frequency_cm-1": 720, "symmetry": "B (⊥ b)", "relative_intensity": 2, "raman_active": true, "kinetic_energy": "B 44%, O 25%, Be 19%"}, {"frequency_cm-1": 736, "symmetry": "A (∥ b)", "relative_intensity": 36, "raman_active": true, "kinetic_energy": "Be 37%, O 32%, B 29%"}, {"frequency_cm-1": 748, "symmetry": "B (⊥ b)", "relative_intensity": 63, "raman_active": true, "kinetic_energy": "Be 63%, O 28%"}, {"frequency_cm-1": 750, "symmetry": "B (⊥ b)", "relative_intensity": 2, "raman_active": true, "kinetic_energy": "O 38%, Be 33%, B 28%"}, {"frequency_cm-1": 761, "symmetry": "A (∥ b)", "relative_intensity": 22, "raman_active": true, "kinetic_energy": "Be 49%, O 33%, B 17%"}, {"frequency_cm-1": 768, "symmetry": "B (⊥ b)", "relative_intensity": 12, "raman_active": true, "kinetic_energy": "Be 50%, O 42%"}, {"frequency_cm-1": 774, "symmetry": "B (⊥ b)", "relative_intensity": 24, "raman_active": true, "kinetic_energy": "Be 59%, O 38%"}, {"frequency_cm-1": 784, "symmetry": "A (∥ b)", "relative_intensity": 1, "raman_active": true, "kinetic_energy": "Be 53%, O 35%"}, {"frequency_cm-1": 787, "symmetry": "B (⊥ b)", "relative_intensity": 7, "raman_active": true, "kinetic_energy": "Be 54%, O 42%"}, {"frequency_cm-1": 806, "symmetry": "A (∥ b)", "relative_intensity": 6, "raman_active": true, "kinetic_energy": "O 62%, Be 34%"}, {"frequency_cm-1": 820, "symmetry": "B (⊥ b)", "relative_intensity": 7, "raman_active": true, "kinetic_energy": "Be 52%, O 43%"}, {"frequency_cm-1": 822, "symmetry": "A (∥ b)", "relative_intensity": 6, "raman_active": true, "kinetic_energy": "Be 56%, O 40%"}, {"frequency_cm-1": 830, "symmetry": "B (⊥ b)", "relative_intensity": 7, "raman_active": true, "kinetic_energy": "Be 51%, O 43%"}, {"frequency_cm-1": 832, "symmetry": "A (∥ b)", "relative_intensity": 0, "raman_active": true, "kinetic_energy": "Be 55%, O 38%"}, {"frequency_cm-1": 839, "symmetry": "B (⊥ b)", "relative_intensity": 2, "raman_active": true, "kinetic_energy": "Be 60%, O 31%"}, {"frequency_cm-1": 854, "symmetry": "B (⊥ b)", "relative_intensity": 8, "raman_active": true, "kinetic_energy": "Be 70%"}, {"frequency_cm-1": 857, "symmetry": "A (∥ b)", "relative_intensity": 5, "raman_active": true, "kinetic_energy": "Be 63%, O 24%"}, {"frequency_cm-1": 870, "symmetry": "B (⊥ b)", "relative_intensity": 27, "raman_active": true, "kinetic_energy": "Be 59%, O 31%"}, {"frequency_cm-1": 874, "symmetry": "B (⊥ b)", "relative_intensity": 9, "raman_active": true, "kinetic_energy": "Be 63%, O 25%"}, {"frequency_cm-1": 875, "symmetry": "A (∥ b)", "relative_intensity": 0, "raman_active": true, "kinetic_energy": "Be 71%"}, {"frequency_cm-1": 876, "symmetry": "B (⊥ b)", "relative_intensity": 27, "raman_active": true, "kinetic_energy": "Be 73%"}, {"frequency_cm-1": 885, "symmetry": "A (∥ b)", "relative_intensity": 4, "raman_active": true, "kinetic_energy": "Be 68%, O 18%"}, {"frequency_cm-1": 902, "symmetry": "A (∥ b)", "relative_intensity": 2, "raman_active": true, "kinetic_energy": "Be 58%, O 31%"}, {"frequency_cm-1": 907, "symmetry": "A (∥ b)", "relative_intensity": 0, "raman_active": true, "kinetic_energy": "Be 59%, O 27%"}, {"frequency_cm-1": 992, "symmetry": "A (∥ b)", "relative_intensity": 0, "raman_active": true, "kinetic_energy": "O 91%"}, {"frequency_cm-1": 1053, "symmetry": "B (⊥ b)", "relative_intensity": 0, "raman_active": true, "kinetic_energy": "O 73%, Be 26%"}, {"frequency_cm-1": 1063, "symmetry": "A (∥ b)", "relative_intensity": 0, "raman_active": true, "kinetic_energy": "O 70%, Be 28%"}, {"frequency_cm-1": 1070, "symmetry": "B (⊥ b)", "relative_intensity": 0, "raman_active": true, "kinetic_energy": "O 73%, Be 26%"}, {"frequency_cm-1": 1302, "symmetry": "A (∥ b)", "relative_intensity": 87, "raman_active": true, "kinetic_energy": "B 73%, O 25%", "motion": "stretches B–O"}, {"frequency_cm-1": 1308, "symmetry": "B (⊥ b)", "relative_intensity": 100, "raman_active": true, "kinetic_energy": "B 74%, O 25%", "motion": "stretches B–O"}, {"frequency_cm-1": 1360, "symmetry": "A (∥ b)", "relative_intensity": 4, "raman_active": true, "kinetic_energy": "B 72%, O 25%", "motion": "stretches B–O"}, {"frequency_cm-1": 1362, "symmetry": "A (∥ b)", "relative_intensity": 9, "raman_active": true, "kinetic_energy": "B 72%, O 25%", "motion": "stretches B–O"}, {"frequency_cm-1": 1364, "symmetry": "A (∥ b)", "relative_intensity": 0, "raman_active": true, "kinetic_energy": "B 72%, O 24%", "motion": "stretches B–O"}, {"frequency_cm-1": 1382, "symmetry": "B (⊥ b)", "relative_intensity": 0, "raman_active": true, "kinetic_energy": "B 70%, O 26%", "motion": "stretches B–O"}, {"frequency_cm-1": 1413, "symmetry": "B (⊥ b)", "relative_intensity": 0, "raman_active": true, "kinetic_energy": "B 71%, O 27%", "motion": "stretches B–O"}, {"frequency_cm-1": 1424, "symmetry": "B (⊥ b)", "relative_intensity": 0, "raman_active": true, "kinetic_energy": "B 70%, O 27%", "motion": "stretches B–O"}]}}, "structure": {"cell": {"a": 12.523, "b": 8.674, "c": 7.582, "beta": 113.76}, "sites": [["Na", "2a", 0, 0, 0], ["Na", "2a", 0, 0.3972, 0], ["Na", "2b", 0, 0.263, 0.5], ["Na", "2b", 0, 0.8555, 0.5], ["Be", "4c", 0.1805, 0.4866, 0.7985], ["Be", "4c", 0.188, 0.7652, 0.3004], ["Be", "4c", 0.2163, 0.0172, 0.8048], ["Be", "4c", 0.2237, 0.2348, 0.3047], ["B", "4c", 0.2104, 0.7539, 0.9749], ["B", "4c", 0.2258, 0.4958, 0.4844], ["O", "4c", 0.1993, 0.6751, 0.8118], ["O", "4c", 0.2048, 0.6739, 0.1268], ["O", "4c", 0.2205, 0.4139, 0.6354], ["O", "4c", 0.2244, 0.6529, 0.4859], ["O", "4c", 0.2328, 0.9099, 0.991], ["O", "4c", 0.2381, 0.4198, 0.3351], ["F", "4c", 0.0543, 0.4416, 0.7532], ["F", "4c", 0.0642, 0.8259, 0.247], ["F", "4c", 0.0888, 0.0594, 0.6938], ["F", "4c", 0.0963, 0.196, 0.1872]], "relaxed_in": "r²SCAN", "starting_structure": "a measured one from the Crystallography Open Database"}, "ground_state": {"method": "r²SCAN", "program": "dft", "energy_above_hull_meV_per_atom": 6, "magnetic_order": "none"}, "notes_on_the_results": {"notes": ["The second strongest line, at 1302 cm⁻¹, is 87% as strong as the strongest, so a small error could make them change places. No line or strength counts as a value, since the structure is unstable.", "The Born charges, as means over directions and each element's atoms, are 1.11 for Na, 1.79 for Be, 2.03 for B, −1.58 for O and −1.00 for F. A line's dipole needn't follow from the mean Born charges, since their principal values run from 0.73 to 2.71 for B, from −2.34 to −0.73 for O and from −1.36 to −0.79 for F.", "An imaginary frequency means that in r²SCAN the crystal would distort along that vibration. Moving the atoms along the vibration at 41i cm⁻¹ would lower the space group to P1."]}, "run_times": {"this_property": ["r²SCAN DFPT Γ-point phonons, permittivity and Born charges with their ground state (36 atoms, 24 k-points, further k-points of its own for the field's response): 2.6 min on 16 vCPUs (Intel Xeon)."]}}